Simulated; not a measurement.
{"material": "amorphous SiO₂/largely crystalline HfO₂ with an oxide layer of 50% Al and 50% Tm", "family": "dipole layers between amorphous silica and largely crystalline hafnia", "design": {"dopant": "Tm", "codopant": "Al", "share": 50}, "added_cations_1e14_per_cm2": {"Al": 3.63, "Tm": 3.63}, "method": "Learned potentials made this structure. NEP89 quenched the two films, and PET-MAD relaxed them, and then, with every mass set to 25 u, melted the middle of the stack at 5000 K, held it at 3200 K for 4.5 ps, cooled it to 1400 K in 9 ps and then to 100 K, and relaxed it. r²SCAN in our DFT code at 500 eV (PAW, Γ point, dipole correction) then relaxed it for up to 12 steps, towards 0.12 eV/Å. Atoms tagged 0 stayed where the potentials put them, and those tagged 2 moved as one body. The undoped stacks' and crystalline oxides' values were calculated beforehand in our DFT code, with the same PAW files. A threshold shift is the vacuum step of a blank, which is the same stack with a layer of HfO₂, less this stack's. The learned potential is poor for open 4f shells, so it melted Lu in place of Tm, and only the DFT relaxation tells the two apart. There Tm is trivalent, with its 4f electrons held in the core, so their levels are left out of the gap.", "check_against_measurements": "This method missed its check: for six elements, differences between mean shifts were 0.32 V off, where 0.25 was allowed and predicting no change gives 0.44. That supports a large change's direction, and not its size. The other quantities are unchecked. Measured with Al alone, in other stacks: +40 mV for each 10¹⁴/cm² (Suarez-Segovia et al., IEEE Electron Device Letters), and +0.12 V for 0.56 nm of its oxide (Zheng et al., IEEE Transactions on Electron Devices, 2022). No measured shift was compared for Tm.", "limits": "There is no silicon channel, gate metal or fixed charge, and the layer was put at the interface by hand. The potentials have no explicit long-range electrostatics. PET-MAD's energies favour large dipoles more than r²SCAN's do, so it probably exaggerates differences between layers. The slab's free faces can set its gap. The melt's height is fixed by an assumed volume for each oxide, which the added thickness mostly repeats.", "note": "This is one small glass. Its step scatters from glass to glass by 0.6 to 1.2 V, depending on the layer, so only the mean of many is a prediction. A state's shares are as our DFT code divides it among the atoms, and another division would give other shares.", "caution": "Some of these results are doubtful; see the notes after them.", "zero_of_the_shifts": "The blank only adds HfO₂ to HfO₂, which should shift nothing, yet its vacuum step lies 0.26 ± 0.05 V from that of the stack with no layer, for an unknown cause. So the zero of these shifts is unsure by about that much, and those from the blank were mostly more negative than the measured ones. This layer's mean shift is negative from the blank and positive from the stack with no layer, so the calculation doesn't show which way it moves a threshold.", "threshold_shift_of_all_cells_V": {"mean": -0.088, "standard_error": 0.086, "cells": 127, "mean_from_the_stack_with_no_layer": 0.173}, "r2SCAN": {"vacuum_step_hafnia_less_silica_eV": -0.519, "slab_gap_eV": 3.873, "highest_filled_state_shares": {"O": 0.96, "Si": 0.0, "Hf": 0.04, "Al": 0.0, "Tm": 0.0}, "lowest_empty_state_shares": {"O": 0.46, "Si": 0.0, "Hf": 0.53, "Al": 0.0, "Tm": 0.0}, "threshold_shift_V": -0.974, "largest_force_left_eV_per_angstrom": 0.089, "dopants": {"Al": {"effective_coordination_number": 4.08, "oxygen_bond_angstrom": 1.774, "share_of_its_oxygens_on_Si": 0.29, "share_of_its_oxygens_on_Hf": 0.57}, "Tm": {"effective_coordination_number": 5.2, "oxygen_bond_angstrom": 2.201, "share_of_its_oxygens_on_Si": 0.54, "share_of_its_oxygens_on_Hf": 0.5}}, "Si_O_Si_bridges": 42, "oxygens_on_one_Si": 12, "O_O_bonds": 0}, "HSE06_on_that_structure": {"vacuum_step_hafnia_less_silica_eV": -0.583, "slab_gap_eV": 4.884}, "structure_from_the_learned_potentials": {"cell_angstrom": [10.5, 10.5, 29.0], "elements": "O Si Si O O Si Si O O Si O O Si O O O O O Si O O O O O O O O O Si O O Si O O O Si Si O O O Si O O O Si O O Si O O Si Si Si O Si O O O O Si O O Si Si Si O Si Si O O O O Hf Hf O Hf Hf O O O Hf Hf O O O O O O O O O O Hf O O O Hf Hf Hf O O O O O O Hf O Hf O O O O O O O O O Hf Hf Hf O O O Hf O O O Hf O O Hf Hf Hf O O Hf O O Hf O O Hf O Hf Al Tm O Tm O O Al O Tm Tm O O O O Al Al O O O O", "tags": "10001011111010010011000010101010111011110000100001011100011010100010011012111211221212221212222112122111222112121122222121111112121121222211112211111111111111111111", "positions_angstrom": [[10.236, 0.172, 9.948], [2.773, 7.508, 6.19], [5.548, 6.995, 6.994], [3.584, 1.217, 7.935], [2.671, 1.944, 10.298], [3.217, 6.475, 8.701], [0.133, 4.977, 10.654], [4.807, 4.812, 14.963], [3.801, 10.127, 10.376], [3.425, 9.682, 11.963], [8.229, 2.604, 9.204], [2.497, 7.604, 7.79], [2.86, 3.295, 11.154], [8.548, 8.969, 6.032], [0.393, 4.509, 6.769], [9.132, 9.805, 12.093], [6.854, 7.806, 7.506], [10.115, 5.268, 9.132], [3.803, 1.054, 9.554], [4.626, 8.867, 12.768], [9.142, 8.653, 8.603], [6.147, 5.694, 6.233], [2.276, 0.732, 5.803], [8.913, 0.657, 7.57], [1.426, 4.023, 10.946], [10.33, 0.14, 5.425], [3.426, 3.099, 12.699], [8.212, 4.478, 7.476], [8.94, 0.326, 10.945], [4.796, 1.503, 5.653], [9.269, 4.289, 11.239], [2.027, 4.667, 6.723], [2.922, 6.733, 10.252], [2.746, 3.016, 15.397], [5.221, 1.851, 9.824], [0.05, 9.358, 9.023], [5.453, 3.449, 9.668], [3.072, 0.46, 12.821], [6.765, 2.654, 14.149], [2.222, 8.557, 11.987], [6.69, 4.342, 6.933], [7.545, 0.778, 5.309], [4.416, 7.71, 6.038], [2.776, 3.269, 6.313], [6.32, 1.304, 14.954], [5.593, 3.934, 8.076], [2.401, 5.958, 5.755], [9.656, 5.201, 7.584], [9.346, 6.672, 6.974], [8.686, 1.83, 11.602], [8.824, 0.057, 6.037], [5.962, 5.922, 15.363], [1.649, 7.487, 10.935], [0.884, 8.285, 9.807], [1.202, 10.078, 6.13], [2.55, 5.073, 8.211], [4.798, 6.534, 8.355], [0.598, 6.334, 11.414], [4.177, 4.112, 10.472], [6.364, 1.635, 6.066], [6.678, 3.736, 10.837], [6.475, 1.238, 7.648], [8.26, 3.128, 10.744], [3.366, 1.736, 6.42], [7.773, 1.135, 8.632], [0.888, 9.844, 7.721], [5.549, 7.517, 12.982], [8.456, 7.984, 7.298], [6.737, 3.186, 5.821], [5.543, 7.426, 14.742], [7.647, 0.174, 9.915], [1.851, 8.677, 5.537], [3.442, 2.16, 20.052], [4.479, 2.186, 23.265], [6.198, 5.863, 16.929], [7.922, 3.73, 19.533], [1.056, 10.364, 19.182], [2.728, 1.037, 23.689], [9.853, 4.413, 14.915], [4.908, 2.267, 18.884], [2.726, 10.103, 22.162], [6.231, 10.102, 22.16], [9.462, 2.073, 15.974], [4.478, 3.438, 21.683], [2.28, 8.68, 15.776], [6.231, 8.729, 23.63], [9.729, 8.728, 23.641], [7.989, 8.69, 21.679], [7.228, 5.262, 14.605], [2.726, 6.29, 23.69], [8.41, 4.354, 17.546], [4.479, 0.714, 21.874], [9.726, 4.848, 22.166], [7.978, 5.966, 21.87], [6.229, 1.037, 23.688], [2.986, 10.472, 20.111], [7.953, 8.775, 19.528], [4.478, 7.436, 23.262], [9.928, 5.75, 18.194], [0.97, 8.69, 21.679], [7.981, 3.44, 21.682], [3.448, 5.065, 17.553], [6.122, 7.741, 19.251], [6.131, 10.127, 20.002], [0.977, 0.717, 21.873], [2.725, 4.849, 22.168], [4.477, 5.964, 21.876], [8.215, 3.687, 15.623], [6.249, 4.799, 19.892], [6.23, 3.478, 23.636], [0.808, 4.113, 17.566], [7.98, 0.717, 21.87], [9.727, 9.933, 19.972], [8.855, 7.235, 18.865], [0.977, 3.439, 21.686], [2.724, 8.729, 23.63], [6.228, 6.288, 23.689], [7.98, 2.184, 23.264], [6.228, 4.85, 22.165], [2.325, 7.21, 17.339], [4.479, 8.689, 21.679], [3.623, 6.995, 19.432], [2.833, 4.082, 20.042], [6.254, 0.886, 18.375], [7.759, 9.89, 17.817], [1.272, 6.234, 18.845], [9.602, 4.686, 19.963], [7.98, 7.436, 23.261], [0.294, 0.104, 17.265], [9.724, 3.476, 23.64], [8.746, 0.266, 16.325], [0.387, 6.077, 14.869], [0.975, 7.437, 23.263], [1.854, 1.749, 18.741], [9.725, 6.284, 23.691], [9.728, 10.098, 22.164], [9.728, 1.033, 23.691], [0.976, 5.965, 21.875], [4.298, 8.881, 19.263], [0.133, 6.915, 16.623], [4.294, 7.691, 17.209], [5.201, 6.061, 18.651], [2.728, 3.479, 23.641], [0.977, 2.183, 23.268], [1.003, 9.856, 15.692], [8.593, 8.656, 13.595], [2.119, 8.896, 18.433], [1.079, 2.227, 16.662], [7.858, 1.885, 19.048], [9.841, 9.605, 15.169], [3.089, 1.624, 14.178], [2.327, 5.984, 15.387], [4.355, 9.196, 15.716], [5.415, 4.164, 12.914], [4.738, 0.948, 14.851], [7.272, 10.455, 14.795], [6.846, 1.722, 16.485], [7.038, 7.763, 12.586], [3.297, 4.598, 15.813], [2.059, 4.678, 18.654], [4.964, 6.11, 12.516], [4.791, 10.14, 17.616], [10.109, 7.288, 13.691], [1.807, 0.781, 15.13]]}, "structure_after_r2SCAN": {"cell_angstrom": [10.5, 10.5, 29.0], "elements": "O Si Si O O Si Si O O Si O O Si O O O O O Si O O O O O O O O O Si O O Si O O O Si Si O O O Si O O O Si O O Si O O Si Si Si O Si O O O O Si O O Si Si Si O Si Si O O O O Hf Hf O Hf Hf O O O Hf Hf O O O O O O O O O O Hf O O O Hf Hf Hf O O O O O O Hf O Hf O O O O O O O O O Hf Hf Hf O O O Hf O O O Hf O O Hf Hf Hf O O Hf O O Hf O O Hf O Hf Al Tm O Tm O O Al O Tm Tm O O O O Al Al O O O O", "tags": "10001011111010010011000010101010111011110000100001011100011010100010011012111211221212221212222112122111222112121122222121111112121121222211112211111111111111111111", "positions_angstrom": [[10.263, 0.161, 9.961], [2.773, 7.508, 6.19], [5.548, 6.995, 6.994], [3.584, 1.217, 7.935], [2.58, 2.019, 10.166], [3.217, 6.475, 8.701], [0.042, 4.991, 10.662], [4.331, 4.975, 14.772], [3.624, 10.167, 10.375], [3.065, 9.814, 11.924], [8.205, 2.608, 9.198], [2.497, 7.604, 7.79], [2.752, 3.327, 11.076], [8.548, 8.969, 6.032], [0.393, 4.509, 6.769], [9.106, 9.815, 12.085], [6.854, 7.806, 7.506], [10.115, 5.268, 9.132], [3.732, 1.078, 9.546], [4.177, 9.062, 12.904], [9.142, 8.653, 8.603], [6.147, 5.694, 6.233], [2.276, 0.732, 5.803], [8.913, 0.657, 7.57], [1.319, 4.026, 10.889], [10.33, 0.14, 5.425], [3.239, 3.15, 12.624], [8.212, 4.478, 7.476], [8.948, 0.339, 10.941], [4.796, 1.503, 5.653], [9.17, 4.33, 11.23], [2.027, 4.667, 6.723], [2.859, 6.732, 10.242], [2.248, 3.121, 15.167], [5.157, 1.849, 9.847], [0.05, 9.358, 9.023], [5.407, 3.444, 9.657], [2.553, 0.615, 12.637], [6.362, 2.695, 13.89], [1.963, 8.606, 11.924], [6.69, 4.342, 6.933], [7.545, 0.778, 5.309], [4.416, 7.71, 6.038], [2.776, 3.269, 6.313], [5.873, 1.363, 14.699], [5.593, 3.934, 8.076], [2.401, 5.958, 5.755], [9.656, 5.201, 7.584], [9.346, 6.672, 6.974], [8.674, 1.848, 11.581], [8.824, 0.057, 6.037], [5.53, 6.026, 15.177], [1.556, 7.454, 10.9], [0.819, 8.177, 9.709], [1.202, 10.078, 6.13], [2.55, 5.073, 8.211], [4.798, 6.534, 8.355], [0.533, 6.319, 11.46], [4.125, 4.125, 10.449], [6.364, 1.635, 6.066], [6.621, 3.747, 10.798], [6.475, 1.238, 7.648], [8.198, 3.138, 10.739], [3.366, 1.736, 6.42], [7.773, 1.135, 8.632], [0.888, 9.844, 7.721], [5.154, 7.706, 12.827], [8.456, 7.984, 7.298], [6.737, 3.186, 5.821], [5.302, 7.561, 14.554], [7.657, 0.177, 9.908], [1.851, 8.677, 5.537], [2.873, 2.235, 19.79], [3.88, 2.255, 22.975], [5.76, 5.973, 16.738], [7.343, 3.806, 19.259], [0.487, 10.426, 18.937], [2.128, 1.107, 23.399], [9.372, 4.405, 14.647], [4.322, 2.329, 18.605], [2.126, 10.172, 21.872], [5.632, 10.171, 21.87], [8.968, 2.11, 15.741], [3.879, 3.508, 21.393], [1.722, 8.708, 15.484], [5.631, 8.798, 23.34], [9.129, 8.797, 23.351], [7.39, 8.76, 21.388], [6.731, 5.293, 14.357], [2.127, 6.359, 23.4], [7.877, 4.406, 17.276], [3.879, 0.783, 21.584], [9.127, 4.917, 21.876], [7.379, 6.036, 21.58], [5.63, 1.106, 23.398], [2.412, 10.537, 19.831], [7.371, 8.836, 19.25], [3.879, 7.506, 22.972], [9.367, 5.822, 17.928], [0.371, 8.76, 21.388], [7.381, 3.51, 21.391], [2.894, 5.15, 17.281], [5.531, 7.827, 18.988], [5.537, 10.223, 19.722], [0.378, 0.787, 21.583], [2.126, 4.919, 21.878], [3.878, 6.033, 21.585], [7.746, 3.701, 15.393], [5.667, 4.873, 19.612], [5.63, 3.548, 23.346], [0.257, 4.191, 17.306], [7.381, 0.786, 21.58], [9.135, 10.005, 19.687], [8.273, 7.307, 18.581], [0.378, 3.508, 21.396], [2.125, 8.799, 23.34], [5.629, 6.358, 23.399], [7.381, 2.253, 22.974], [5.629, 4.92, 21.875], [1.772, 7.285, 17.051], [3.88, 8.758, 21.388], [3.034, 7.098, 19.116], [2.262, 4.153, 19.754], [5.683, 0.957, 18.095], [7.173, 9.95, 17.549], [0.703, 6.322, 18.567], [9.016, 4.768, 19.694], [7.38, 7.506, 22.971], [-0.254, 0.185, 17.027], [9.125, 3.546, 23.35], [8.258, 0.311, 16.12], [-0.16, 6.096, 14.581], [0.376, 7.507, 22.972], [1.273, 1.815, 18.504], [9.126, 6.354, 23.4], [9.129, 10.168, 21.874], [9.129, 1.102, 23.401], [0.376, 6.034, 21.584], [3.722, 8.974, 18.985], [-0.45, 6.937, 16.322], [3.746, 7.725, 16.871], [4.628, 6.148, 18.384], [2.129, 3.548, 23.351], [0.378, 2.253, 22.978], [0.504, 9.93, 15.472], [8.076, 8.743, 13.412], [1.554, 8.992, 18.12], [0.57, 2.303, 16.429], [7.274, 1.96, 18.785], [9.349, 9.632, 14.974], [2.672, 1.734, 14.029], [1.795, 6.06, 15.076], [3.806, 9.266, 15.416], [5.167, 4.337, 12.788], [4.294, 1.039, 14.623], [6.816, 10.525, 14.533], [6.357, 1.799, 16.229], [6.512, 8.123, 12.182], [2.786, 4.715, 15.536], [1.5, 4.774, 18.379], [4.594, 6.29, 12.379], [4.226, 10.208, 17.332], [9.376, 7.175, 13.41], [1.413, 0.822, 14.987]]}, "notes_on_the_results": {"known_limit": "Where our DFT code holds a lanthanide's 4f shell in the core, it uses pslibrary's PAW files with an added f projector. That projector was set by agreement with VASP, so a repeat in VASP isn't wholly independent. "}, "run_times": ["melt and quench of 2 cells with the learned potential PET-MAD, 64 runs (164 atoms): 3,037 to 5,929 s each on 4 vCPUs (AMD EPYC, Intel Xeon).", "r²SCAN relaxation in our DFT code, 127 runs (164 atoms): 94 to 840 s each on 16 vCPUs (AMD EPYC, Intel Xeon).", "HSE06 single point in our DFT code, 4 runs (164 atoms): 530 to 1,198 s each on 16 vCPUs (AMD EPYC, Intel Xeon)."]}